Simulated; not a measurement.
{"formula": "Ba2Ga", "space_group": "I4/mmm", "property": "orbital make-up of the electronic states", "method": {"name": "r²SCAN+rVV10, with Löwdin's projections of the states", "program": "our DFT code", "known_error": "In our tests on 61 crystals, our DFT code and VASP agreed within 0.05 eV on a centre and 1 point on a share nine times in ten, but another choice of orbitals often changes a share by 10 to 60% of itself, and typically moves a centre by 0.1 eV, or by 0.3 for an early metal's d and 0.7 for a metal's p."}, "notes": ["Our DFT code projects the states on free atoms' orbitals, made orthogonal by Löwdin's method, and our own script averages over energy, so counts and shares are approximate.", "A shell's centre is the mean energy of the middle 80% of its filled states, over all its element's atoms, and its marks are the means around their 10% and 90% points. Its count includes its share of the bonds, so a formally empty shell has one too.", "Energies are from the Fermi level, and states are counted down to −17 eV. A shell may have gaps between its marks, so its centre is a mean and needn't be a level. Weight in a distant band can pull a mark far out, and the centre too.", "Densities of states are of both spins, and are converged to about 5%, except beside narrow peaks and in dips. Those at the Fermi level are averaged over about 0.1 eV, so beside a steep edge they take in its tail.", "The rest of the states lies in shells that aren't named, such as most elements' outer s, or in no orbital, as between the atoms. Most metals' empty p shells aren't projected on, so their neighbours' counts and shares take in part of that weight.", "The empty d shell of Ba is projected on for the shares, and not for the counts.", "The d shell of Ba is wide enough to take in part of the neighbours' states, so its weight at the Fermi level can be too high.", "These states are calculated without spin–orbit coupling, which would split Ba 5p."], "caution": "The crystal's structure or ground state is in some doubt; see the notes after the results.", "structure": {"cell": {"a": 4.142, "c": 14.921}, "sites": [["Ba", "4e", 0, 0, 0.3768], ["Ga", "2a", 0, 0, 0]], "relaxed_in": "r²SCAN+rVV10", "starting_structure": "a calculated one from the Alexandria database"}, "values": {"filled_shells": {"Ba 5p": {"electrons_per_atom": 6.0, "centre_eV": -14.29, "lower_mark_eV": -14.7, "upper_mark_eV": -14.0}, "Ga 4s": {"electrons_per_atom": 1.8, "centre_eV": -5.62, "lower_mark_eV": -6.1, "upper_mark_eV": -4.2}, "Ga 4p": {"electrons_per_atom": 3.0, "centre_eV": -1.04, "lower_mark_eV": -4.4, "upper_mark_eV": -0.3}}, "states_at_the_fermi_level_per_eV_per_atom": 0.65, "mean_states_per_eV_per_atom_in_ranges_from_the_fermi_level": {"−1.5 to 0 eV": 0.94, "−0.3 to 0 eV": 0.67, "0 to 0.3 eV": 0.75, "0 to 1.5 eV": 1.21}, "shares_at_the_fermi_level_percent": {"Ba 5d": 53, "Ga 4p": 30, "Ga 4s": 2, "the rest": 14}, "states_at_the_fermi_level_per_eV_per_atom_of_its_element": {"Ba 5d": 0.52, "Ga 4s": 0.045, "Ga 4p": 0.59}}, "ground_state": {"method": "r²SCAN+rVV10", "program": "our DFT code", "energy_above_hull_meV_per_atom": 22, "magnetic_order": "ferromagnetic", "kind_of_order_is_decided_in_this_method": false}, "notes_on_the_results": {"notes": ["Within 1.5 eV of the Fermi level the density of states, per eV and atom and averaged over about 0.1 eV, is highest (2.08) at +1.25 eV. Within 1.5 eV of the Fermi level it is lowest (0.65) at −0.05 eV.", "The remaining notes are on the crystal's structure and ground state.", "The magnetic order is undecided, since no order with opposed spins was tried. DFT often gives a metal weak moments that the real one lacks, so this one's may not be real."]}, "run_times": {"this_property": ["Our DFT code, r²SCAN+rVV10 single point with density of states, 8 runs (3 atoms, 17×17×17 k-mesh for the density of states, spin-polarised): from 31 s (9×9×9 k-mesh) to 81 s (14×14×14 k-mesh) on 16 vCPUs, summing to 6.2 min.", "Of these, the runs added for the analysis of the shells (methods run: r²SCAN+rVV10) used 56 vCPU-minutes.", "Of these, the runs added for the analysis of the Fermi level (methods run: r²SCAN+rVV10) used 43 vCPU-minutes.", "A calculation may also rest on runs that weren't added for it."]}}